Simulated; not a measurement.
{"formula": "Ni2Cu3", "space_group": "R-3m", "property": "magnetocrystalline anisotropy and orbital moments", "method": {"name": "r²SCAN with spin–orbit coupling, in the projected form, by second variation, summed by tetrahedra", "program": "dft", "known_error": "On 20 ferromagnetic metals in our tests, given their measured structures and orders, it had the measured easy direction for 16 and the anisotropy constant within a factor of two for 10, but another order can reverse its sign. r²SCAN has no unique form for spins that can tilt. On 60 random magnets with small cells, in the DFT code but with smearing, older PAW data and coarser k-meshes, the spin–orbit part in its multicollinear form, which we trust less, differed from the projected form's by a median of 21%, and had the other sign for 6. In the projected form, second variation came within 10% of self-consistent runs for 56 of the 58 of those that had both."}, "notes": ["The anisotropy is for 0 K, and includes the dipolar energy. We haven't tested the orbital moments against measurements.", "The remaining notes are on the crystal's structure and ground state.", "r²SCAN can give a metal moments that are too large, or that the real one lacks, and can choose the wrong order."], "caution": "The crystal's structure or ground state is in some doubt; see the notes after the results.", "structure": {"cell": {"a": 2.495, "c": 30.722}, "sites": [["Ni", "6c", 0, 0, 0.1986], ["Cu", "3a", 0, 0, 0], ["Cu", "6c", 0, 0, 0.4012]], "relaxed_in": "r²SCAN", "starting_structure": "a calculated one from the Alexandria database"}, "values": {"anisotropy_constant_MJ_per_m3": -0.99, "anisotropy_energy_meV_per_magnetic_atom": -0.17, "easy_plane_at_right_angles_to": "c", "direction_is_clear_of_the_k_point_error": true, "orbital_moments_μB": {"spins along c": {"Ni": 0.051}, "spins along a": {"Ni": 0.053}}}, "ground_state": {"method": "r²SCAN", "program": "dft", "energy_above_hull_meV_per_atom": 25, "magnetic_order": "antiferromagnetic", "kind_of_order_is_decided_in_this_method": false}, "notes_on_the_results": {"notes": ["In the calculated order, spins are parallel out to 8.26 Å, and opposed in all of the Ni–Ni pairs at 8.40 Å and in none at 8.64 Å. The real crystal's pattern can be another.", "Spin–orbit coupling is added to the collinear state by second variation. In r²SCAN the spin moments within atomic spheres are Ni ±0.72 μB.", "The spins lie in the plane at right angles to c. Along c they cost 0.170 meV per magnetic atom more, so K = −0.99 MJ/m³, to within about 0.09 from the k-points and how they are summed.", "In meV per magnetic atom, the energy along a less that along c is made of −0.125 from spin–orbit coupling in second variation with smearing, −0.032 from removing the smearing and −0.013 from the dipolar fields between the atoms (without a sample's shape). Half the change in each element's spin–orbit energy is Ni −0.131, Cu +0.005. That splits what two elements cause together equally between them, and would add up to the first part if second order were exact.", "Orbital moments are means over a site's atoms, projected on orthogonalised (Löwdin) atomic orbitals, in second variation, and positive where parallel to the atom's spin.", "The dipolar part is summed over the spin density of the run without spin–orbit coupling. It leaves out each atom's field on itself, taking an atom to be all the points that lie nearest to it.", "In its projected form, r²SCAN sees the spin density only along the direction that is being tested, so a tilt of the spins away from that direction has no exchange field.", "The finest k-mesh has 13,068 points. The directions' energies are summed on it by tetrahedra, which have no smearing but converge more slowly with the k-mesh. The density, the spin and orbital moments and the elements' shares have a Gaussian smearing of 0.1 eV. The PAW data and the cutoff, of 528 eV, are the defaults of the DFT code.", "The remaining notes are on the crystal's structure and ground state.", "The magnetic order is undecided, since the lowest states are too close to rank with confidence."]}, "run_times": {"this_property": ["r²SCAN single point (10 atoms, 484 k-points, spin-polarised): 96 s on 4 vCPUs (Intel Xeon).", "NumPy and SciPy, dipolar sum over the spin density: 13 s on 4 vCPUs (Intel Xeon).", "r²SCAN single point with force-theorem magnetic anisotropy, continued from the converged state, 3 runs (10 atoms, 484 k-points, spin-polarised): from 4.6 min to 29 min (13,068-point k-mesh for the non-self-consistent bands) on 4 vCPUs (Intel Xeon), summing to 46 min.", "Together these used 3.2 vCPU-hours."]}}